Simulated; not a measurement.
{"formula": "LaAgGa2", "space_group": "Cmcm", "property": "relaxed structure and formation energy", "method": {"name": "r²SCAN", "program": "dft", "known_error": "On alloys and other crystals with few anions or none in our tests, it missed measured formation enthalpies by 0.05 eV per atom and volumes by 1.5% on average. Its competing phases and elements may have used any of our builds. Put on one zero, their energies agreed within 0.13 meV per atom in nine of ten, but about one magnetic run in fifty ended in another state."}, "notes": ["A learned potential took the relaxation's first steps, and DFT finished it. No distortion of lower symmetry was looked for, except any that an order of spins or orbitals brings, so the crystal may be unstable against one.", "The hull is built from a list of measured and predicted phases of these elements, in the same method. Most of those were relaxed by a learned potential and then loosely by DFT, which in a few left the potential's cell as it was.", "In our tests the cohesive energies of 22 transition metals missed by 0.4 eV per atom on average, and a compound carries its elements' errors in proportion.", "The states at the Fermi level are averaged over about 0.1 eV.", "The formation energy is relative to double hcp La, fcc Ag and α-Ga."], "structure": {"cell": {"a": 4.798, "b": 10.636, "c": 6.713}, "sites": [["La", "4c", 0, 0.1082, 0.25], ["Ag", "4c", 0, 0.8038, 0.25], ["Ga", "8f", 0, 0.386, 0.0574]], "relaxed_in": "r²SCAN", "before_relaxation": {"source": "a calculated one from the Alexandria database", "space_group": "Cmcm", "cell": {"a": 4.813, "b": 10.684, "c": 6.762}, "sites": [["La", "4c", 0, 0.1073, 0.25], ["Ag", "4c", 0, 0.8051, 0.25], ["Ga", "8f", 0, 0.3843, 0.0553]]}}, "values": {"formation_energy_eV_per_atom": -0.54, "energy_above_hull_meV_per_atom": 75, "cohesive_energy_eV_per_atom": 3.66, "band_gap_eV": 0.0, "states_at_fermi_level_per_eV_per_atom": 0.45, "unenhanced_sommerfeld_coefficient_mJ_per_K2_per_mol_of_atoms": 1.07, "density_g_per_cm3": 7.49, "volume_Å3_per_atom": 21.41, "magnetic_order": "none", "dimensions_of_bonding": 3, "is_polar": false, "nearest_neighbours_Å": {"Ga–Ga": 2.55, "Ag–Ga": 2.86, "La–Ga": 3.16}, "neighbours": {"La": "10 Ga (4 at 3.16, 2 at 3.23 and 4 at 3.61 Å) and 5 Ag (2 at 3.18, 1 at 3.24 and 2 at 3.48 Å)", "Ag": "6 Ga (4 at 2.86 and 2 at 2.89 Å) and 5 La (2 at 3.18, 1 at 3.24 and 2 at 3.48 Å)", "Ga": "2 Ga at 2.55 and 2.59 Å (108° apart), 3 Ag (2 at 2.86 and 1 at 2.89 Å) and 5 La (2 at 3.16, 1 at 3.23 and 2 at 3.61 Å)"}, "lowest_mixture_of_other_formulas": [{"formula": "LaGa2", "space_group": "P6/mmm", "share_of_atoms": 0.75, "formation_energy_eV_per_atom": -0.819, "structure_is_from": "the Materials Project"}, {"formula": "Ag", "share_of_atoms": 0.25}], "energy_above_that_mixture_meV_per_atom": 75}, "notes_on_the_results": {"notes": ["Another structure of this formula, one built by analogy with a form of TbAgGa₂, in space group Pnma, lies 37 meV per atom below the crystal. That structure has a formation energy of −0.577 eV per atom and 21.1 Å³ per atom, and is listed with 16 atoms in its primitive cell. On its own mesh of k-points, that structure's gap is zero in r²SCAN.", "No lower state came from starting with parallel or opposed spins."]}, "run_times": {"relaxation_and_ground_state": ["The learned potential PET-MAD, first guess at the structure, which DFT may not use (8 atoms): 10 s on 4 vCPUs (Intel Xeon).", "r²SCAN single point, 7 runs (8 atoms): from 16 s (72 k-points, spin-polarised) to 42 s (192 k-points, spin-polarised, light settings) on 4 vCPUs (Intel Xeon), summing to 3.4 min.", "r²SCAN single point, 4 runs (16 atoms, 96 k-points, spin-polarised, light settings): 9 to 45 s each on 16 vCPUs, summing to 86 s.", "r²SCAN relaxation (8 atoms, 240 k-points, 6 steps): 13 s on 16 vCPUs (Intel Xeon).", "r²SCAN single point with band energies (8 atoms, 300 k-points, bands at 220 k-points): 13 s on 16 vCPUs (Intel Xeon).", "Together these used 44 vCPU-minutes."]}}